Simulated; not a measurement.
{"material": "A free film of monoclinic (P2₁/c) Hf0.5Zr0.5O2 with (-111) faces, 5 layers of cations thick, at its crystal's own lattice, with 6 × (H2O taken up) on each face of the cell", "series": ["A free film of monoclinic (P2₁/c) Hf0.5Zr0.5O2 with (-111) faces, 5 layers of cations thick, at its crystal's own lattice, with both faces ended alike. What changes is the ending.", "A free film of a compound in the phase monoclinic (P2₁/c) with (-111) faces, 5 layers of cations thick, at its crystal's own lattice, with 6 × (H2O taken up) on each face of the cell. What changes is the compound.", "A free film of monoclinic (P2₁/c) Hf0.5Zr0.5O2 with (-111) faces, 5 layers of cations thick, at its crystal's own lattice, with n × (H2O taken up) on each face of the cell. What changes is the number n.", "A free film of Hf0.5Zr0.5O2 with faces that come from the fluorite cube's {111}, 5 layers of cations thick, at its crystal's own lattice, with 6 × (H2O taken up) on each face of the cell. What changes is the phase and its face."], "method": "Plane-wave PAW DFT in VASP 6.6.1, with static nuclei and a 600 eV cutoff, on a neutral periodic film of Zr10Hf10O52H24 with 14 Å of vacuum and a dipole correction. It was cut from the crystal's r²SCAN+rVV10 structure (indexed on a cell of 5.107, 5.209 and 5.268 Å at 90.0°, 99.2° and 90.0°), with a face of 6.726 × 7.295 Å at 63.6°. Hf and Zr fill alternate planes, which cross the film. Energies are on a 1×2 k-mesh that is shifted off Γ. Levels are on a 2×2 one with Γ, which can miss a band's edge, and so are HSE06's energies, as differences from r²SCAN+rVV10's. One-shot HSE06 is HSE06's energy and levels on r²SCAN+rVV10's orbitals, without self-consistency. There is no vibrational energy, substrate or electrode. The learned potential PET-MAD, with an electrostatic term of ours, relaxed 2138 arrangements of a face on 1 cut of the crystal, with the inside held, and then 48 whole films. It also relaxed 7 starts made from the forms that like films take at another thickness or strain, in a smaller cell or in a like compound, or from its own with Hf and Zr exchanged. With steps from PET-MAD, r²SCAN+rVV10 relaxed 4 structures, and this is the lowest that keeps the phase. The others ended +0.02, +0.08 and +0.09 eV from it. No larger cell was searched, and no other phase unless this film or a like one fell into it. Every atom was free, with no symmetry. The other functionals' values are single points on that structure and on its crystal's. By our own marks, a film keeps its phase if at most a twentieth of its middle layers' bonds break, as few are new, and as vectors they lie within 0.42 Å of the crystal's on average. A bond that moves by over 1.2 Å counts as broken.", "known_errors": ["r²SCAN+rVV10's adsorption energies of water, with no vibrations, against 10 heats measured on oxides' powders: 39% off on average (our mark is 25%), and 10 are too large in size; the changes between them are 59% off (mark 50%), and 26 of 33 go the right way. This missed our marks.", "r²SCAN+rVV10's adsorption energies of water and ammonia, with no vibrations, against 6 from thermal desorption off single faces of TiO2 and MgO: 24% off on average (our mark is 25%), and 5 are too large in size; the changes between them are 40% off (mark 50%), and 6 of 6 go the right way. This met our marks.", "r²SCAN+rVV10's surface energies with water, against 7 measured on powders: 62% off on average (our mark is 25%), and 0 are too large in size; the changes between them are 92% off (mark 50%), and 13 of 17 go the right way. This missed our marks.", "The crystals' ionisation energies in HSE06, one-shot or self-consistent, against 9 from photoemission on oxides and GaN: 7% off on average (our mark is 10%), and 3 are too large in size; the changes between them are 71% off (mark 50%), and 24 of 27 go the right way. This missed our marks.", "A search with twice the effort, from another seed, found a lower form, by over 0.02 J/m², in 3 of 34 films with an ending or moved ions that keep their phase. The largest gain was 0.09 J/m², or 8% of their mean surface energy.", "The records give the forms so found, but a film with no such start may have missed as much.", "With hydrogen on the faces, the levels depend on which of several nearly tied arrangements is lowest. In 33 of our first 94 watered films with several forms, those within 0.1 eV of each other differed by over 0.5 eV in the vacuum's step, and by up to 1.9 eV, or 30% of an ionisation energy.", "In PBEsol, Quantum ESPRESSO's energies for each area differ from VASP's by 1.1% on average, in 82 of our bare films.", "On average over the 306 of our bare Hf0.5Zr0.5O2 films that had both, one-shot HSE06 differs from self-consistent HSE06 by 0.2% in the energy for each area, +0.05 eV (+0.6%) in the ionisation energy and +0.13 eV (+2.4%) in the gap."], "doubts": ["Some of these results are doubtful; see the notes after them."], "thickness_at_the_crystal's_density_nm": 1.57, "r²SCAN+rVV10_phase": "Of the 50 bonds that its middle has as cut, it has broken 0, and it has made 0 new. As vectors they lie 0.02 Å from the crystal's. The coordination there is 6.7. So it keeps its phase.", "energies": {"about": "The film's energy over that of its crystal and the gases, for the area of its two faces, so it's their mean. The cell takes up 12 H2O, as free molecules at 0 K.", "surface_energy_J_per_m2": {"r²SCAN+rVV10": -0.961, "r²SCAN": -0.903, "PBEsol": -1.032, "LDA": -1.589, "one-shot HSE06": -0.68}, "the_compound's_usual_phase": "monoclinic (P2₁/c)", "the_film's_energy_over_that_phase's_crystal_and_the_gases_meV_per_cation": {"r²SCAN+rVV10": -263.6, "r²SCAN": -247.9, "PBEsol": -283.3, "LDA": -436.1, "one-shot HSE06": -186.5}, "coverage": "13.65 × (H2O taken up) per nm²", "energy_of_the_change_from_the_bare_film_eV": {"for": "each (H2O taken up)", "r²SCAN+rVV10": -1.093, "r²SCAN": -0.96, "PBEsol": -0.987, "LDA": -1.34, "one-shot HSE06": -0.806, "methods_agree_on_the_sign": "yes"}}, "r²SCAN+rVV10_stress": {"about": "The film's stress beyond its crystal's, as the mean of its two faces. It's positive where a face would shrink, and x is along the cell's first axis.", "surface_stress_N_per_m": {"xx": 1.61, "yy": 1.07, "xy": 0.25}}, "levels_eV": {"the_top's_vacuum_over_the_bottom's": {"r²SCAN+rVV10": -0.04, "r²SCAN": -0.04, "PBEsol": -0.03, "LDA": -0.04}, "about_the_edges": "Against the vacuum beside each face. The film's own edges are its last filled and first empty levels, wherever in the film they lie. The crystal's edges are those of the bulk, placed by the mean potential at the middle layers' cations, so they leave out surface states and confinement.", "the_film's_own_edges": {"r²SCAN+rVV10": {"top": {"ionisation_energy": 5.55, "electron_affinity": 1.22}, "bottom": {"ionisation_energy": 5.59, "electron_affinity": 1.26}, "gap": 4.33}, "one-shot HSE06": {"top": {"ionisation_energy": 6.29, "electron_affinity": 0.77}, "bottom": {"ionisation_energy": 6.33, "electron_affinity": 0.81}, "gap": 5.52}}, "the_crystal's_edges": {"r²SCAN+rVV10": {"top": {"ionisation_energy": 5.56, "electron_affinity": 1.3}, "bottom": {"ionisation_energy": 5.61, "electron_affinity": 1.34}, "gap": 4.27}, "one-shot HSE06": {"top": {"ionisation_energy": 6.3, "electron_affinity": 0.85}, "bottom": {"ionisation_energy": 6.34, "electron_affinity": 0.89}, "gap": 5.44}}, "change_in_the_crystal's_ionisation_energy_from_the_bare_film_as_the_faces'_mean": {"r²SCAN+rVV10": -1.62, "one-shot HSE06": -1.62, "methods_agree_on_the_sign": "yes"}}, "r²SCAN+rVV10_structure": {"about": "Coordinations are Hoppe's effective ones, with their weighted bond lengths. An anion's charge is Bader's, with its hydrogens'. A face's anions are those down to 1.2 Å under its outer layer of cations.", "space_group_within_0.05_A": "P1", "its_cut_leaves_two_like_faces": true, "the_crystal": {"coordination": 6.7, "bond_A": 2.134, "bader_charge_e": 2.67, "anions": ["4 O on 3 cations at 2.09 Å, -1.31 e", "4 O on 4 cations at 2.20 Å, -1.36 e"]}, "layers_of_cations_from_the_top": {"coordination": [6.8, 6.7, 6.7, 6.7, 6.8], "bond_A": [2.144, 2.132, 2.134, 2.133, 2.144], "bader_charge_e": [2.67, 2.66, 2.67, 2.66, 2.67]}, "spacings_between_them_A": [3.148, 3.155, 3.156, 3.147], "their_changes_from_the_crystal's_percent": [0.0, 0.2, 0.3, 0.0], "each_face's_anions_and_any_foreign_ones_inside": {"top": ["4 O on 3 cations at 2.12 Å, -1.32 e", "2 O on 4 cations at 2.18 Å, -1.35 e", "1 OH on 1 cation at 2.22 Å, -0.71 e", "1 OH on 2 cations at 2.20 Å, -0.70 e", "3 OH2 on 0 cations, -0.01 e", "2 OH2 on 1 cation at 2.26 Å, +0.01 e"], "bottom": ["4 O on 3 cations at 2.12 Å, -1.31 e", "2 O on 4 cations at 2.18 Å, -1.35 e", "1 OH on 1 cation at 2.20 Å, -0.70 e", "1 OH on 2 cations at 2.21 Å, -0.70 e", "3 OH2 on 0 cations, -0.01 e", "2 OH2 on 1 cation at 2.30 Å, +0.00 e"]}, "cell_A": [[6.726, 0.0, 0.0], [3.239, 6.537, 0.0], [0.0, 0.0, 36.8]], "fractional_positions": {"H": "0.1468 0.2324 0.8098; 0.9500 0.0521 0.7823; 0.9826 0.3354 0.7779; 0.9465 0.8616 0.7622; 0.6002 0.1274 0.7564; 0.3457 0.1739 0.7523; 0.8822 0.5856 0.7453; 0.2033 0.5386 0.7424; 0.5235 0.7275 0.7422; 0.7844 0.4296 0.7345; 0.2753 0.7696 0.7325; 0.8596 0.1205 0.7256; 0.8559 0.7676 0.2751; 0.4487 0.1172 0.2676; 0.9361 0.4602 0.2661; 0.5203 0.3503 0.2588; 0.2006 0.1615 0.2576; 0.8412 0.3021 0.2554; 0.3729 0.7134 0.2469; 0.1179 0.7600 0.2433; 0.7723 0.0271 0.2388; 0.7387 0.5515 0.2226; 0.7644 0.8387 0.2184; 0.5770 0.6511 0.1902", "O": "0.1076 0.2058 0.7860; 0.8514 0.9961 0.7737; 0.7807 0.5282 0.7534; 0.4617 0.2053 0.7423; 0.0845 0.6692 0.7353; 0.3914 0.8159 0.7278; 0.7934 0.2285 0.7077; 0.1559 0.3437 0.6912; 0.6991 0.8763 0.6879; 0.4033 0.5187 0.6777; 0.1213 0.8969 0.6698; 0.7954 0.5398 0.6534; 0.3586 0.0649 0.6466; 0.7121 0.1883 0.6383; 0.0926 0.6011 0.6201; 0.4551 0.7200 0.6102; 0.0110 0.2440 0.6034; 0.6969 0.8895 0.5905; 0.4191 0.2658 0.5797; 0.0982 0.9149 0.5680; 0.6597 0.4388 0.5629; 0.0169 0.5571 0.5522; 0.4006 0.9592 0.5335; 0.7577 0.0877 0.5241; 0.3140 0.6121 0.5183; 0.0011 0.2571 0.5060; 0.7244 0.6319 0.4938; 0.4026 0.2821 0.4821; 0.9651 0.8044 0.4769; 0.3190 0.9270 0.4667; 0.7023 0.3299 0.4481; 0.0633 0.4534 0.4381; 0.6181 0.9798 0.4324; 0.3062 0.6238 0.4201; 0.0281 0.0002 0.4093; 0.7059 0.6506 0.3970; 0.2676 0.1723 0.3908; 0.6260 0.2875 0.3802; 0.0074 0.6991 0.3619; 0.3647 0.8269 0.3543; 0.9214 0.3546 0.3469; 0.6032 0.9930 0.3306; 0.3208 0.3705 0.3223; 0.0177 0.0171 0.3130; 0.5655 0.5475 0.3096; 0.9220 0.6598 0.2931; 0.3327 0.0706 0.2718; 0.6396 0.2207 0.2661; 0.2574 0.6827 0.2572; 0.9414 0.3608 0.2472; 0.8645 0.8931 0.2270; 0.6126 0.6797 0.2141", "Hf": "0.5064 0.2080 0.6813; 0.4768 0.7600 0.6681; 0.8160 0.5806 0.5955; 0.7713 0.1314 0.5839; 0.1172 0.9469 0.5098; 0.0776 0.4968 0.4979; 0.4235 0.3140 0.4236; 0.3798 0.8657 0.4129; 0.7167 0.6867 0.3398; 0.6874 0.2356 0.3248", "Zr": "0.0317 0.6567 0.6759; 0.0032 0.2052 0.6609; 0.3409 0.0270 0.5875; 0.2963 0.5781 0.5770; 0.6429 0.3956 0.5026; 0.6029 0.9448 0.4908; 0.9496 0.7611 0.4165; 0.9041 0.3116 0.4050; 0.2438 0.1321 0.3323; 0.2146 0.6836 0.3191"}}, "notes_on_the_results": {"doubts": ["Some of its molecules are on no cation, and can turn at little cost, so its levels and the vacuum's step are those of just one of many nearly tied arrangements."]}, "run_times": ["a crystal's r²SCAN+rVV10 relaxation in VASP, with steps from PET-MAD (12 atoms): 255 s on 16 vCPUs (AMD EPYC).", "a search of the faces with the learned potential PET-MAD, 5 runs (60 to 96 atoms): 226 to 2,571 s each on 16 vCPUs (AMD EPYC, Intel Xeon).", "a film's r²SCAN+rVV10 relaxation in VASP, with steps from PET-MAD (60 atoms): 659 s on 16 vCPUs (AMD EPYC).", "a film's r²SCAN+rVV10 relaxation in VASP, with steps from PET-MAD, 4 runs (96 atoms): 921 to 1,389 s each on 32 vCPUs (AMD EPYC, Intel Xeon).", "relaxations with the learned potential PET-MAD, 3 runs (60 to 96 atoms): 37 to 85 s each on 8 vCPUs (AMD EPYC, Intel Xeon).", "a film's single points in VASP, in r²SCAN+rVV10, r²SCAN, PBEsol and the LDA, with Bader's charges by critic2 (96 atoms): 948 s on 32 vCPUs (AMD EPYC).", "a film's one-shot HSE06 single point in VASP, after one in r²SCAN+rVV10 (96 atoms): 1,310 s on 32 vCPUs (AMD EPYC).", "a crystal's single points in VASP, in r²SCAN+rVV10, r²SCAN, PBEsol and the LDA, with Bader's charges by critic2 (12 atoms): 233 s on 8 vCPUs (AMD EPYC).", "a crystal's one-shot HSE06 single point in VASP, after one in r²SCAN+rVV10, 2 runs (12 atoms): 210 to 269 s each on 8 vCPUs (AMD EPYC).", "a crystal's single points in VASP, in r²SCAN+rVV10, r²SCAN, PBEsol and the LDA, with Bader's charges by critic2 (12 atoms): 322 s on 16 vCPUs (AMD EPYC).", "a film's single points in VASP, in r²SCAN+rVV10, r²SCAN, PBEsol and the LDA, with Bader's charges by critic2 (60 atoms): 1,228 s on 16 vCPUs (AMD EPYC).", "a film's one-shot HSE06 single point in VASP, after one in r²SCAN+rVV10 (60 atoms): 1,235 s on 16 vCPUs (Intel Xeon).", "a molecule's r²SCAN+rVV10 relaxation in VASP, and its single points in the other functionals (3 atoms): 457 s on 16 vCPUs (AMD EPYC)."]}